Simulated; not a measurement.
{"material": "amorphous SiO₂/largely crystalline HfO₂ with an oxide layer of 50% Ge and 50% Ra", "family": "dipole layers between amorphous silica and largely crystalline hafnia", "design": {"dopant": "Ra", "codopant": "Ge", "share": 50}, "added_cations_1e14_per_cm2": {"Ge": 3.63, "Ra": 3.63}, "method": "Learned potentials made this structure. NEP89 quenched the two films, and PET-MAD relaxed them, and then, with every mass set to 25 u, melted the middle of the stack at 5000 K, held it at 3200 K for 4.5 ps, cooled it to 1400 K in 9 ps and then to 100 K, and relaxed it. r²SCAN at 500 eV (PAW, Γ point, dipole correction) then relaxed it for up to 12 steps, towards 0.12 eV/Å. Atoms tagged 0 stayed where the potentials put them, and those tagged 2 moved as one body. The undoped stacks' and crystalline oxides' values were calculated beforehand in the DFT code, with the same PAW files. A threshold shift is the vacuum step of a blank, which is the same stack with a layer of HfO₂, less this stack's.", "check_against_measurements": "This method missed its check: for six elements, differences between mean shifts were 0.32 V off, where 0.25 was allowed and predicting no change gives 0.44. That supports a large change's direction, and not its size. The other quantities are unchecked. No measured shift was compared for Ge. No measured shift was compared for Ra.", "limits": "There is no silicon channel, gate metal or fixed charge, and the layer was put at the interface by hand. The potentials have no explicit long-range electrostatics. PET-MAD's energies favour large dipoles more than r²SCAN's do, so it probably exaggerates differences between layers. The slab's free faces can set its gap. The melt's height is fixed by an assumed volume for each oxide, which the added thickness mostly repeats.", "note": "This is one small glass. Its step scatters from glass to glass by 0.6 to 1.2 V, depending on the layer, so only the mean of many is a prediction. A state's shares are as the DFT code divides it among the atoms, and another division would give other shares.", "zero_of_the_shifts": "The blank only adds HfO₂ to HfO₂, which should shift nothing, yet its vacuum step lies 0.26 ± 0.05 V from that of the stack with no layer, for an unknown cause. So the zero of these shifts is unsure by about that much, and those from the blank were mostly more negative than the measured ones.", "threshold_shift_of_all_cells_V": {"mean": -0.895, "standard_error": 0.082, "cells": 118, "mean_from_the_stack_with_no_layer": -0.644}, "r2SCAN": {"vacuum_step_hafnia_less_silica_eV": -0.738, "slab_gap_eV": 3.875, "highest_filled_state_shares": {"O": 0.94, "Si": 0.05, "Hf": 0.0, "Ra": 0.01, "Ge": 0.0}, "lowest_empty_state_shares": {"O": 0.62, "Si": 0.01, "Hf": 0.06, "Ra": 0.07, "Ge": 0.24}, "threshold_shift_V": -0.952, "largest_force_left_eV_per_angstrom": 0.068, "dopants": {"Ge": {"effective_coordination_number": 3.99, "oxygen_bond_angstrom": 1.774, "share_of_its_oxygens_on_Si": 0.0, "share_of_its_oxygens_on_Hf": 0.62}, "Ra": {"effective_coordination_number": 6.23, "oxygen_bond_angstrom": 2.85, "share_of_its_oxygens_on_Si": 0.21, "share_of_its_oxygens_on_Hf": 0.58}}, "Si_O_Si_bridges": 47, "oxygens_on_one_Si": 2, "O_O_bonds": 0}, "structure_from_the_learned_potentials": {"cell_angstrom": [10.5, 10.5, 30.0], "elements": "O O O O O O O O O Si O O Si Si O Si Si Si O O O O O O O Si O O O O O Si O O O O O O O O O O Si Si Si O Si O O O Si O O O Si Si O O Si Si Si O Si O Si Si O O Si O Si Si O Hf O O O O O O O Hf Hf O O O Hf Hf O Hf O O O Hf Hf O Hf O O O Hf O O O O O O Hf O O O O Hf O O Hf O Hf Hf O O O O Hf O Hf O O O O O Hf O Hf Hf O Hf Hf O Hf O Hf O O O O Ra O O O Ge O O O Ra Ge Ge O Ra Ge O O O Ra", "tags": "10010001001010111010110111011000110111100011001000000010111011111011000022212112122111212112221111111212121121222111112212211211122222122122212211111111111111111111", "positions_angstrom": [[2.435, 2.61, 10.437], [7.977, 2.748, 7.107], [0.426, 9.484, 7.689], [2.674, 9.71, 12.694], [2.584, 2.646, 5.979], [4.185, 0.449, 6.44], [9.515, 9.741, 5.502], [1.638, 5.775, 10.133], [2.039, 4.202, 8.006], [7.746, 1.691, 8.302], [5.725, 2.019, 16.873], [6.371, 1.012, 7.845], [2.58, 1.152, 9.698], [0.568, 9.525, 6.063], [6.43, 3.688, 12.649], [5.274, 4.924, 9.911], [1.495, 5.903, 11.736], [9.56, 9.828, 8.477], [6.458, 9.943, 10.387], [1.297, 8.131, 5.565], [8.519, 6.164, 10.36], [4.06, 0.536, 9.937], [8.597, 4.931, 5.865], [8.667, 8.179, 12.131], [7.485, 1.948, 9.905], [2.373, 2.917, 12.037], [0.085, 3.268, 6.477], [5.483, 5.574, 14.101], [5.596, 5.783, 11.291], [8.351, 9.051, 7.721], [9.152, 0.88, 8.307], [5.559, 10.349, 7.098], [3.863, 2.854, 12.742], [10.446, 6.208, 12.148], [2.138, 6.81, 7.741], [1.542, 0.211, 10.52], [9.629, 9.367, 10.017], [5.888, 1.348, 11.951], [1.832, 4.412, 12.37], [9.245, 4.48, 8.449], [2.243, 1.184, 8.132], [7.773, 6.522, 7.816], [8.897, 6.592, 11.86], [3.563, 8.349, 12.401], [9.147, 3.828, 6.941], [1.614, 5.299, 5.682], [5.276, 2.822, 11.921], [8.038, 7.598, 5.48], [1.598, 0.23, 5.73], [6.657, 4.666, 9.076], [1.607, 3.85, 6.487], [4.051, 5.562, 8.999], [10.165, 6.702, 6.845], [6.602, 9.758, 5.958], [7.063, 0.806, 10.994], [1.216, 6.734, 6.406], [5.432, 9.424, 16.912], [4.465, 8.19, 13.695], [4.934, 9.654, 9.898], [2.69, 1.112, 6.562], [6.259, 5.32, 12.748], [2.492, 7.057, 12.294], [9.303, 9.565, 11.585], [4.239, 8.565, 10.891], [1.478, 0.13, 12.156], [8.066, 5.465, 8.997], [4.925, 3.431, 10.46], [8.353, 0.345, 11.841], [8.619, 6.443, 6.444], [5.19, 9.317, 8.33], [2.451, 5.576, 8.754], [8.099, 9.102, 6.109], [5.614, 3.961, 22.703], [4.145, 7.462, 24.09], [2.849, 2.215, 24.465], [4.312, 5.732, 20.48], [5.291, 9.211, 24.516], [7.034, 5.692, 20.79], [9.517, 2.267, 20.63], [8.144, 3.963, 22.513], [0.15, 7.776, 15.246], [6.731, 5.711, 22.994], [1.48, 2.215, 22.99], [1.775, 2.146, 20.837], [9.59, 5.808, 20.416], [9.836, 3.944, 18.742], [1.482, 9.213, 22.988], [0.688, 5.638, 19.091], [0.042, 2.211, 24.517], [0.52, 9.206, 19.129], [7.034, 7.497, 18.809], [2.85, 9.216, 24.463], [2.848, 5.718, 24.464], [4.144, 0.462, 24.093], [8.424, 4.019, 20.368], [4.539, 0.54, 18.745], [3.244, 3.975, 20.413], [1.877, 3.939, 18.95], [1.039, 5.711, 16.975], [4.331, 2.187, 20.644], [5.792, 9.176, 19.163], [2.894, 7.463, 22.506], [1.796, 7.493, 18.969], [5.289, 5.711, 24.516], [1.911, 0.504, 18.727], [8.099, 5.714, 24.47], [7.041, 0.49, 18.95], [5.824, 2.281, 19.219], [0.364, 3.964, 22.704], [7.01, 9.174, 20.84], [0.365, 7.464, 22.703], [0.043, 9.213, 24.516], [9.395, 7.463, 24.096], [9.89, 0.49, 18.921], [7.032, 2.278, 20.849], [5.675, 5.749, 18.869], [9.502, 9.047, 20.445], [0.515, 2.259, 19.2], [4.143, 3.961, 24.094], [8.145, 0.463, 22.511], [1.745, 9.321, 20.802], [8.101, 2.215, 24.471], [8.146, 7.462, 22.512], [3.145, 0.492, 20.407], [1.808, 5.702, 20.84], [6.732, 2.214, 22.996], [4.311, 9.288, 20.596], [8.574, 9.739, 15.642], [5.348, 5.829, 16.931], [2.894, 0.464, 22.507], [5.616, 0.464, 22.704], [9.397, 0.462, 24.094], [0.366, 0.463, 22.7], [1.48, 5.715, 22.99], [3.206, 7.479, 20.404], [5.291, 2.212, 24.52], [6.732, 9.213, 22.993], [8.445, 0.458, 20.387], [5.618, 7.462, 22.703], [9.394, 3.962, 24.097], [8.1, 9.216, 24.469], [8.302, 7.389, 20.38], [2.892, 3.964, 22.509], [0.042, 5.714, 24.518], [4.509, 7.573, 18.793], [0.805, 0.304, 15.03], [3.158, 7.863, 16.022], [7.808, 5.907, 12.864], [3.239, 0.697, 16.156], [0.85, 9.505, 17.062], [10.226, 9.5, 15.519], [7.124, 3.919, 18.77], [8.745, 5.778, 16.086], [4.58, 3.887, 18.779], [6.902, 7.587, 15.304], [1.527, 0.685, 16.7], [4.806, 0.539, 16.963], [9.878, 7.419, 18.23], [8.581, 3.166, 16.396], [10.128, 6.666, 16.572], [0.713, 2.174, 17.062], [1.55, 1.681, 12.697], [0.099, 9.862, 12.498], [4.067, 3.95, 15.809]]}, "structure_after_r2SCAN": {"cell_angstrom": [10.5, 10.5, 30.0], "elements": "O O O O O O O O O Si O O Si Si O Si Si Si O O O O O O O Si O O O O O Si O O O O O O O O O O Si Si Si O Si O O O Si O O O Si Si O O Si Si Si O Si O Si Si O O Si O Si Si O Hf O O O O O O O Hf Hf O O O Hf Hf O Hf O O O Hf Hf O Hf O O O Hf O O O O O O Hf O O O O Hf O O Hf O Hf Hf O O O O Hf O Hf O O O O O Hf O Hf Hf O Hf Hf O Hf O Hf O O O O Ra O O O Ge O O O Ra Ge Ge O Ra Ge O O O Ra", "tags": "10010001001010111010110111011000110111100011001000000010111011111011000022212112122111212112221111111212121121222111112212211211122222122122212211111111111111111111", "positions_angstrom": [[2.467, 2.689, 10.372], [7.977, 2.748, 7.107], [0.426, 9.484, 7.689], [2.656, 9.82, 12.634], [2.584, 2.646, 5.979], [4.185, 0.449, 6.44], [9.515, 9.741, 5.502], [1.611, 5.811, 10.102], [2.039, 4.202, 8.006], [7.746, 1.691, 8.302], [5.828, 2.558, 16.579], [6.371, 1.012, 7.845], [2.588, 1.206, 9.689], [0.568, 9.525, 6.063], [6.413, 3.762, 12.62], [5.277, 4.943, 9.902], [1.489, 5.979, 11.702], [9.56, 9.828, 8.477], [6.423, 9.977, 10.403], [1.297, 8.131, 5.565], [8.552, 6.205, 10.322], [4.074, 0.601, 9.91], [8.597, 4.931, 5.865], [8.653, 8.216, 12.116], [7.476, 1.962, 9.897], [2.373, 3.004, 11.97], [0.085, 3.268, 6.477], [5.447, 5.73, 13.989], [5.616, 5.845, 11.228], [8.351, 9.051, 7.721], [9.152, 0.88, 8.307], [5.559, 10.349, 7.098], [3.835, 2.898, 12.718], [10.445, 6.264, 12.128], [2.138, 6.81, 7.741], [1.525, 0.274, 10.475], [9.625, 9.38, 10.017], [5.886, 1.401, 11.975], [1.847, 4.497, 12.321], [9.245, 4.48, 8.449], [2.243, 1.184, 8.132], [7.773, 6.522, 7.816], [8.9, 6.632, 11.833], [3.521, 8.444, 12.331], [9.147, 3.828, 6.941], [1.614, 5.299, 5.682], [5.261, 2.873, 11.934], [8.038, 7.598, 5.48], [1.598, 0.23, 5.73], [6.657, 4.666, 9.076], [1.607, 3.85, 6.487], [4.051, 5.562, 8.999], [10.165, 6.702, 6.845], [6.602, 9.758, 5.958], [7.036, 0.838, 11.002], [1.216, 6.734, 6.406], [5.546, 9.965, 16.61], [4.5, 8.326, 13.553], [4.911, 9.698, 9.881], [2.69, 1.112, 6.562], [6.254, 5.393, 12.699], [2.457, 7.155, 12.229], [9.288, 9.603, 11.58], [4.164, 8.611, 10.808], [1.45, 0.23, 12.114], [8.066, 5.465, 8.997], [4.93, 3.458, 10.459], [8.326, 0.37, 11.838], [8.619, 6.443, 6.444], [5.19, 9.317, 8.33], [2.451, 5.576, 8.754], [8.099, 9.102, 6.109], [5.815, 4.511, 22.386], [4.346, 8.011, 23.773], [3.05, 2.764, 24.148], [4.467, 6.284, 20.161], [5.492, 9.761, 24.199], [7.212, 6.24, 20.485], [9.683, 2.806, 20.317], [8.345, 4.512, 22.196], [0.257, 8.244, 15.004], [6.932, 6.261, 22.677], [1.681, 2.764, 22.673], [1.945, 2.695, 20.518], [9.753, 6.337, 20.135], [9.991, 4.478, 18.448], [1.683, 9.763, 22.671], [0.824, 6.16, 18.804], [0.244, 2.761, 24.2], [0.667, 9.738, 18.854], [7.168, 8.032, 18.487], [3.051, 9.766, 24.146], [3.049, 6.267, 24.147], [4.346, 1.011, 23.776], [8.579, 4.558, 20.038], [4.668, 1.088, 18.435], [3.408, 4.513, 20.094], [2.036, 4.478, 18.635], [1.144, 6.246, 16.703], [4.505, 2.727, 20.337], [5.949, 9.723, 18.842], [3.096, 8.013, 22.189], [1.943, 8.03, 18.673], [5.49, 6.26, 24.198], [2.051, 1.018, 18.428], [8.3, 6.264, 24.152], [7.185, 1.03, 18.638], [5.978, 2.827, 18.891], [0.565, 4.513, 22.387], [7.183, 9.713, 20.517], [0.566, 8.013, 22.386], [0.244, 9.763, 24.199], [9.596, 8.012, 23.779], [10.034, 1.02, 18.629], [7.202, 2.823, 20.524], [5.811, 6.302, 18.548], [9.664, 9.585, 20.165], [0.668, 2.794, 18.881], [4.344, 4.51, 23.777], [8.346, 1.012, 22.194], [1.923, 9.861, 20.503], [8.302, 2.764, 24.153], [8.347, 8.011, 22.194], [3.315, 1.04, 20.088], [1.978, 6.241, 20.533], [6.933, 2.763, 22.678], [4.487, 9.853, 20.301], [8.652, 10.158, 15.38], [5.308, 6.412, 16.69], [3.095, 1.013, 22.19], [5.818, 1.013, 22.386], [9.598, 1.011, 23.777], [0.567, 1.012, 22.382], [1.681, 6.264, 22.673], [3.363, 8.041, 20.099], [5.492, 2.762, 24.203], [6.934, 9.762, 22.676], [8.594, 1.001, 20.067], [5.82, 8.012, 22.385], [9.596, 4.512, 23.78], [8.301, 9.765, 24.151], [8.469, 7.927, 20.033], [3.093, 4.513, 22.192], [0.243, 6.263, 24.201], [4.642, 8.15, 18.514], [0.877, 0.756, 14.765], [3.243, 8.256, 16.02], [7.821, 5.923, 12.804], [3.349, 1.255, 15.864], [0.957, 10.004, 16.799], [10.304, 9.95, 15.262], [7.271, 4.461, 18.451], [8.82, 6.27, 15.847], [4.725, 4.423, 18.482], [6.888, 8.04, 14.943], [1.636, 1.168, 16.396], [4.922, 1.074, 16.654], [9.986, 7.93, 17.992], [8.663, 3.666, 16.106], [10.19, 7.166, 16.317], [0.859, 2.681, 16.75], [1.466, 1.805, 12.552], [0.086, 9.94, 12.471], [3.891, 4.432, 15.752]]}, "run_times": ["melt and quench of 2 cells with the learned potential PET-MAD, 64 runs (164 atoms): 2,034 to 4,594 s each on 4 vCPUs (AMD EPYC, Intel Xeon).", "r²SCAN relaxation, 128 runs (164 atoms): 271 to 3,019 s each on 16 vCPUs (AMD EPYC, Intel Xeon).", "HSE06 single point, 4 runs (164 atoms): 438 to 837 s each on 16 vCPUs (AMD EPYC, Intel Xeon)."]}